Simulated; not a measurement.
{"formula": "Rb2Zr(IO3)6", "space_group": "R-3", "property": "electric field gradients and quadrupole couplings", "method": {"name": "r²SCAN", "program": "dft", "known_error": "In our tests on 74 crystals, 83 quadrupole couplings of various elements lay typically 10% from the measured ones, and within 25% four times in five, though small ones can be far off."}, "notes": ["The gradients are for atoms at rest. Vzz is the tensor's principal value of largest size. A coupling is the size of eQVzz/h, for the isotope's tabulated quadrupole moment Q (Stone, IAEA, INDC(NDS)-0833, 2021). A site's number counts its element's sites in the structure's order.", "Spin–orbit coupling is left out, which can move the gradients at and beside I. In our tests it moved some heavy elements' by next to nothing, and Bi's in Bi₂Se₃ by over half.", "The remaining notes are on the crystal's structure and ground state.", "The gap in r²SCAN is typically 20 to 30% too narrow, by our tests."], "values": {"sites": {"Rb": {"Vzz_1e21_V_per_m2": 3.26, "asymmetry": 0.0, "isotope": "87Rb", "quadrupole_coupling_size_MHz": 10.5, "highest_NQR_line_MHz": 5.26}, "Zr": {"Vzz_1e21_V_per_m2": -0.51, "asymmetry": 0.0, "isotope": "91Zr", "quadrupole_coupling_size_MHz": 2.15, "highest_NQR_line_MHz": 0.646}, "I": {"Vzz_1e21_V_per_m2": -57.6, "asymmetry": 0.39, "Vzz_axis": "at 54° to its shortest bond (to O)", "isotope": "127I", "quadrupole_coupling_size_MHz": 959, "highest_NQR_line_MHz": 280}, "O1": {"Vzz_1e21_V_per_m2": 14.2, "asymmetry": 0.12, "isotope": "17O", "quadrupole_coupling_size_MHz": 8.78, "highest_NQR_line_MHz": 2.63}, "O2": {"Vzz_1e21_V_per_m2": 12.7, "asymmetry": 0.08, "isotope": "17O", "quadrupole_coupling_size_MHz": 7.83, "highest_NQR_line_MHz": 2.35}, "O3": {"Vzz_1e21_V_per_m2": 15.5, "asymmetry": 0.14, "isotope": "17O", "quadrupole_coupling_size_MHz": 9.6, "highest_NQR_line_MHz": 2.87}}}, "structure": {"cell": {"a": 11.63, "c": 11.599}, "sites": [["Rb", "6c", 0, 0, 0.3335], ["Zr", "3a", 0, 0, 0], ["I", "18f", 0.0137, 0.3954, 0.7807], ["O", "18f", 0.0434, 0.5781, 0.3564], ["O", "18f", 0.0463, 0.1586, 0.1104], ["O", "18f", 0.0681, 0.5478, 0.122]], "relaxed_in": "r²SCAN", "starting_structure": "a measured one from the Crystallography Open Database"}, "ground_state": {"method": "r²SCAN", "program": "dft", "energy_above_hull_meV_per_atom": 0, "magnetic_order": "none"}, "notes_on_the_results": {"notes": ["By Löwdin's projections, I's p orbital along the axis of Vzz holds 1.16 electrons, and the two across it 0.83 each on average. These counts move charge from anions to cations, so they compare only between sites with like neighbours, and to about 0.03 electron. In our tests such counts followed large changes of a gradient, but not always those of about 10%."]}, "run_times": {"this_property": ["r²SCAN single point with electric field gradients (27 atoms, 100 k-points): 10 s on 16 vCPUs (AMD EPYC).", "r²SCAN single point (27 atoms, 100 k-points): 16 s on 16 vCPUs (AMD EPYC).", "Together these used 6.9 vCPU-minutes."]}}